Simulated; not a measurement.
{"formula": "CsAuTe", "space_group": "Pmma", "property": "surface energy and band edges", "of": {"face": "(0 1 2)", "termination": "Te, with Cs at 1.54 Å beneath it as cut"}, "method": {"name": "r²SCAN+rVV10 on a slab, with HSE06 for the band edges that are marked so", "program": "dft", "known_error": "In our tests on ten faces, ionisation energies were on average 0.4 eV off in HSE06 and 0.8 in r²SCAN, and up to 1.1 and 1.7 too low (MgO), and seven faces' affinities 0.3 and 0.4 eV off on average, and up to 0.9 and 1.2; the surface energy is untested."}, "notes": ["The band edges are the crystal's own, and leave out the face's states in the gap.", "The cut isn't flat, but goes round some atoms.", "The slab is bare and stoichiometric. A learned potential (PET-OMat) chose its cut and starting positions, from which r²SCAN+rVV10 relaxed it, with its middle held. A reconstruction may have been missed.", "The remaining notes are on the crystal's structure and ground state.", "The gap in r²SCAN+rVV10 is typically 20 to 30% too narrow, by our tests.", "With spin–orbit coupling a gap in r²SCAN+rVV10 is usually too narrow, so it needn't be nearer the real one than the gap without."], "caution": "The crystal's structure or ground state is in some doubt; see the notes after the results.", "values": {"surface_energy_J_per_m2": 0.28, "ionisation_energy_eV": 4.39, "electron_affinity_eV": 2.99, "ionisation_energy_hse06_eV": 4.71, "electron_affinity_hse06_eV": 2.93, "gap_at_face_eV": 1.28, "filled_surface_states_above_valence_top_eV": 0.12, "tensile_surface_stress_averaged_over_directions_N_per_m": 0.1, "outer_atoms_move_out_from_slab_middle_A": {"Te": -0.1}}, "structure": {"cell": {"a": 6.049, "b": 5.32, "c": 7.251}, "sites": [["Cs", "2e", 0.25, 0, 0.2883], ["Au", "2b", 0, 0.5, 0], ["Te", "2f", 0.25, 0.5, 0.7054]], "relaxed_in": "r²SCAN+rVV10", "starting_structure": "a calculated one from the Materials Project", "slab": {"atoms": 42, "thickness_A": 21.0, "surface_cell": {"a": 6.05, "b": 12.88, "gamma": 90.0}}}, "ground_state": {"method": "r²SCAN+rVV10", "program": "dft", "energy_above_hull_meV_per_atom": 0, "magnetic_order": "none"}, "notes_on_the_results": {"notes": ["The cut breaks 12.8 Cs–Te (4.03 Å) bonds per nm², besides 5.1 Cs–Au (3.71 Å) and 2.6 Cs–Cs (4.31 Å) contacts, for the two new faces together.", "The values leave out spin–orbit coupling, which takes the crystal's gap from 1.39 to 1.26 eV, and can move both band edges.", "The remaining notes are on the crystal's structure and ground state.", "The crystal's relaxation moved far from the starting structure.", "Learned potentials relaxed some other structures of this formula and put them higher, and DFT didn't calculate them, so one may still be lower."]}, "run_times": {"this_property": ["The learned potential PET-OMat, first guess at the structure, which DFT may not use (6 atoms): 9 s on 4 vCPUs (AMD EPYC).", "The learned potential PET-OMat, screening and relaxations of candidate slabs, 3 runs (at most 128 atoms): from 56 s (1 face) to 3.8 min (12 faces) on 16 vCPUs (AMD EPYC), summing to 5.7 min.", "r²SCAN+rVV10 relaxation in a fixed cell, 6 runs (cell with vacuum): from 9 s (18 atoms, 12 k-points, 2 steps) to 32 s (42 atoms, 6 k-points, 4 steps) on 16 vCPUs, summing to 1.9 min.", "r²SCAN+rVV10 single point, 8 runs: from 6 s (6 atoms, 4×4×4 k-mesh) to 19 s (30 atoms, 2 k-points, cell with vacuum) on 4 vCPUs (AMD EPYC), summing to 90 s.", "r²SCAN+rVV10 single point, 4 runs (cell with vacuum): from 22 s (30 atoms, 8 k-points) to 30 s (42 atoms, 8 k-points) on 16 vCPUs, summing to 1.7 min.", "r²SCAN+rVV10 single point with band energies, 3 runs (cell with vacuum): from 41 s (36 atoms, 12 k-points, bands at 16 k-points) to 78 s (42 atoms, 8 k-points, bands at 14 k-points) on 16 vCPUs, summing to 3.0 min.", "r²SCAN+rVV10 single point with band energies, 2 runs (6 atoms, bands at 1 k-point): 6 s (36 k-points) and 7 s (90 k-points) on 4 vCPUs (AMD EPYC).", "HSE06 single point with band energies (6 atoms, 90 k-points, bands at 1 k-point): 24 s on 16 vCPUs (Intel Xeon).", "HSE06 single point, 3 runs (cell with vacuum): from 20 s (12 atoms, 6 k-points) to 64 s (30 atoms, 2 k-points) on 16 vCPUs, summing to 1.9 min.", "Together these used 4.0 vCPU-hours.", "These runs were for 3 cuts of its faces together."]}}